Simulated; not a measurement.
{"formula": "Ba3Cr2O8", "space_group": "C2", "property": "vacancy", "of": {"defect": "Ba vacancy", "site": ["Ba", "4c", 0.2057, 0.9774, 0.6177], "charge": 0}, "method": {"name": "r²SCAN+U (U = 1 eV on Cr) supercell, relaxed in a fixed cell", "program": "dft", "known_error": ""}, "notes": ["It is in a ferromagnetic supercell of 78 atoms that repeats every 10.0 Å.", "In the compound the chemical potential of Ba is at most its element's, and wherever it is lower, the vacancy costs less by as much.", "Only the neutral defect was calculated, though in a crystal with a gap a charged one may cost less.", "An element's sites are numbered in the order in which the structure lists them.", "The remaining notes are on the crystal's structure and ground state.", "r²SCAN+U can choose the wrong magnetic order, or give one to a crystal that really has none.", "With a U, an order of the d orbitals can distort a crystal far more than it really does."], "structure": {"cell": {"a": 9.951, "b": 5.753, "c": 7.852, "beta": 114.84}, "sites": [["Ba", "2a", 0, 0, 0], ["Ba", "4c", 0.2057, 0.9774, 0.6177], ["Cr", "4c", 0.0932, 0.4773, 0.7795], ["O", "4c", 0.0115, 0.7212, 0.2986], ["O", "4c", 0.0169, 0.2391, 0.3078], ["O", "4c", 0.1706, 0.4458, 0.0142], ["O", "4c", 0.2263, 0.4838, 0.6964]], "relaxed_in": "r²SCAN+U (U = 1 eV on Cr)", "starting_structure": "a measured one from the Crystallography Open Database"}, "values": {"formation_energy_with_its_atom_put_in_its_element_eV": 5.27, "element_as": "bcc Ba (space group Im-3m)", "change_of_net_moment_muB": -2.0}, "ground_state": {"method": "r²SCAN+U", "program": "dft", "energy_above_hull_meV_per_atom": 0, "magnetic_order": "ferromagnetic"}, "notes_on_the_results": {"notes": ["Of the sites that DFT relaxed, the cheapest is Ba2.", "Relaxing moves the nearest atoms: 10 O by 0.06 to 0.23 Å outwards.", "The crystal's gap in r²SCAN+U is 0.56 eV, and the vacancy leaves 5.0 empty states in it, about 0.3 eV above the valence band.", "If Ba's charge in the crystal is +2, as was assumed, its vacancy leaves two holes. A U can hold them on single atoms, so relaxations were started with them on chosen atoms, and with none chosen. In the lowest, they go partly to 1 Cr at 3.5 Å and 1 Cr at 4.4 Å from the empty site. The moment within those atoms' spheres is 0.1 to 0.2 μB, against 0.8 in the crystal. Of the three starts, one ended in that state. The start on 1 Cr at 3.5 Å and 1 Cr at 6.8 Å ended with them partly on 1 Cr at 3.5 Å, at about the same energy. The start with none chosen ended with them partly on 1 Cr at 3.5 Å, at about the same energy. No start put a lone hole on a single anion. Other placements may be lower.", "A learned potential (PET-OMat) gave DFT its first guess, and found no other low minimum by pushing the atoms around this vacancy. Two further starting structures for DFT, on one of the sites, had a new bond between two of the vacancy's anions. Those gave no clearly lower form. Also relaxed: Ba2 from a starting structure with bonded anions, 3.60 eV higher (its largest move is O's 1.03 Å and its shortest new contact is O–O at 1.47 Å); Ba2 from a starting structure with bonded anions, 3.65 eV higher (its largest move is O's 0.87 Å and its shortest new contact is O–O at 1.47 Å). A further site was relaxed only with that potential, which puts Ba1 higher, though it can misrank them.", "The remaining notes are on the crystal's structure and ground state.", "The crystal's relaxation began in space group R-3m with 13 atoms in the primitive cell, and didn't keep that symmetry.", "In our tests on oxides of tetravalent or pentavalent Cr, so narrow a gap in r²SCAN with a U was typically a quarter of HSE06's. So it may be several times too narrow, though the only one that we could set against measurement was too wide."]}, "run_times": {"this_property": ["The learned potential PET-OMat, relaxations of a supercell with a vacancy (77 atoms, 2 defect positions): 3.1 min on 16 vCPUs (AMD EPYC).", "r²SCAN+U relaxation in a fixed cell, 10 runs (12 k-points, spin-polarised): from 8.3 min (78 atoms, 7 steps) to 22 min (77 atoms, 44 steps) on 16 vCPUs (AMD EPYC), summing to 2.1 h.", "r²SCAN+U single point (13 atoms, 72 k-points, spin-polarised): 28 s on 4 vCPUs (AMD EPYC).", "r²SCAN+U single point, 3 runs (spin-polarised): from 40 s (13 atoms, 240 k-points) to 6.4 min (78 atoms, 40 k-points) on 16 vCPUs (AMD EPYC), summing to 13 min.", "Together these used 39 vCPU-hours.", "Its runs, timed or not, include those on the perfect crystal, but not any shared ones behind its element's energy."]}}